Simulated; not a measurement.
{"material": "amorphous Ta₀.₇La₀.₃O₂.₂ on monolayer MoSe₂", "family": "amorphous insulators on monolayer channels", "design": {"channel": "MoSe2", "host": "Ta", "guest": "La", "share": 0.3, "nitrogen": 0}, "what": "one periodic stack of amorphous Ta₀.₇La₀.₃O₂.₂ and monolayer MoSe₂, with two interfaces", "formula": "La11Mo12Ta25H8O83Se24", "method": "A stack is periodic, with one perfect trigonal prismatic sheet of 12 formula units between the two faces of a film of the insulator. The film was melted and quenched alone by the learned potential PET-MAD, with every mass set to 25 u, and four hydrogens on each face, which extra anions balance (two H₂O in an oxide). Restraints kept it within 21 Å, the anions apart, and each hydrogen on an anion near its face. That potential, with D3's dispersion, laid the sheet on the film and set the stack's height. Then r²SCAN+rVV10 relaxed its atoms for up to about eight steps at Γ, and r²SCAN at one other k-point lined up the sheet and the film's middle by the potentials at their atoms. The insulator's edges are medians over 6 cells of the glass alone, which PET-MAD quenched and r²SCAN relaxed. They are from PBE0 with 1/ε∞ of exact exchange, in one snapshot of PET-MAD's zero-point and 300 K vibrations. The sheet is cut from the 2H crystal, as r²SCAN+rVV10 relaxes that. Its edges are the free sheet's in HSE06, each moved as spin–orbit coupling moves r²SCAN's. The code is our DFT code, but for the crystal, the spin–orbit shifts and the glass's ε∞, which are VASP's.", "check_against_measurements": {"summary": "This method failed its check, against 20 barriers for holes by photoemission on MoS₂ and WS₂ of one or more layers. A change of insulator was 1.31 eV off (root mean square), where 0.5 was allowed and predicting no change gives 1.28. The values were 1.0 eV off, and the worst, one each of TiO₂ and ZnO, 2.5 eV. Three changes of channel on silica were 0.95 eV off, against 0.57. Six conduction edges by internal photoemission were from 0.4 eV too low to 1.4 eV too high. These figures are from before hydrogen was tethered to the anions in the melt. The channel's gap, which the barrier for electrons subtracts, is unchecked, as are the density, the permittivity and the bonds.", "properties": {}}, "caveats": ["The barriers rest on the dipoles of the film's faces, which the potential and the assumed amount of hydrogen set, and the standard errors leave that out. The potential feels no long-range field, and nothing keeps a film unpolarised. So a stack's barriers are for the film's middle, between faces whose own can differ by 2 eV. An insulator that is grown on a sheet may meet it quite differently, and its screening of the sheet's gap isn't included.", "A stack has a gap if r²SCAN gives it over 0.3 eV at its one k-point. The others are averaged in, and the mean is unsound if they are the majority.", "By our own rule, a cell is partly crystallised if its cations' strongest Bragg peak is over half a perfect crystal's. Glassy ones have 0.15 to 0.4 of it, and some lie between.", "The hybrid's gaps of these glasses can miss those of real films by about 2 eV either way. Silica's is 9.9 eV against a measured 8.9 (Afanas'ev and Stesmans, 2000).", "The quick quench leaves defects in some films, such as molecules of water, or silicon with under four anions."], "this_stack": {"electron_barrier_ev": 1.071, "hole_barrier_ev": 2.856, "r2scan_gap_at_one_k_point_ev": 2.002}, "mean_of_all_stacks": {"electron_barrier_ev": 1.493, "hole_barrier_ev": 2.435, "percent_with_a_gap": 100.0}, "partly_crystallised": false, "strongest_bragg_peak_of_the_cations": 0.231, "closest_pair_across_without_hydrogen": {"atoms": "Se–O", "angstrom": 3.04}, "hydrogens_on_no_anion": 0, "oxygens_with_two_or_more_hydrogens": 2, "quench_ps": 14.7, "structure_from_learned_potential": {"lattice_angstrom": [[11.46, 0.0, 0.0], [-5.73, 9.924, 0.0], [0.0, 0.0, 23.348]], "sites_fractional": [["Mo", 0.1865, 0.6856, 0.0757], ["Se", 0.8525, 0.3515, 0.0057], ["Se", 0.853, 0.3526, 0.1472], ["Mo", 0.3535, 0.019, 0.077], ["Se", 0.0185, 0.6859, 0.005], ["Se", 0.0196, 0.684, 0.1467], ["Mo", 0.1854, 0.1861, 0.0769], ["Se", 0.8527, 0.8518, 0.0057], ["Se", 0.8509, 0.8515, 0.147], ["Mo", 0.3526, 0.5191, 0.0758], ["Se", 0.0195, 0.1866, 0.0063], ["Se", 0.0183, 0.1856, 0.1476], ["Mo", 0.5201, 0.8531, 0.0759], ["Se", 0.1855, 0.5188, 0.005], ["Se", 0.1871, 0.5204, 0.1469], ["Mo", 0.5189, 0.352, 0.076], ["Se", 0.1846, 0.0182, 0.0073], ["Se", 0.1852, 0.0184, 0.1479], ["Mo", 0.6853, 0.6851, 0.0756], ["Se", 0.3513, 0.3511, 0.0048], ["Se", 0.3527, 0.3527, 0.1468], ["Mo", 0.8519, 0.0188, 0.0764], ["Se", 0.5188, 0.6855, 0.0047], ["Se", 0.5196, 0.6863, 0.146], ["Mo", 0.6866, 0.1854, 0.0767], ["Se", 0.3532, 0.8535, 0.0053], ["Se", 0.3526, 0.8513, 0.1473], ["Mo", 0.8521, 0.5181, 0.0759], ["Se", 0.5205, 0.1854, 0.0063], ["Se", 0.5197, 0.1864, 0.1474], ["Mo", 0.0178, 0.8508, 0.077], ["Se", 0.685, 0.5177, 0.0048], ["Se", 0.6854, 0.519, 0.1461], ["Mo", 0.0195, 0.353, 0.0767], ["Se", 0.6868, 0.0199, 0.0049], ["Se", 0.6857, 0.0186, 0.1473], ["La", 0.4936, 0.2938, 0.4586], ["O", 0.0939, 0.0657, 0.4321], ["O", 0.2514, 0.5888, 0.3963], ["O", 0.4947, 0.6579, 0.3802], ["O", 0.919, 0.3834, 0.3651], ["O", 0.7005, 0.6886, 0.7443], ["La", 0.5029, 0.9266, 0.6637], ["La", 0.2312, 0.3517, 0.8084], ["O", 0.9155, 0.8275, 0.6702], ["O", 0.3859, 0.6831, 0.8163], ["Ta", 0.015, 0.2952, 0.3265], ["O", 0.7067, 0.1223, 0.707], ["O", 0.7711, 0.3126, 0.6065], ["Ta", 0.5515, 0.6942, 0.7955], ["O", 0.9473, 0.9882, 0.5281], ["O", 0.0905, 0.824, 0.4709], ["Ta", 0.1214, 0.602, 0.7132], ["O", 0.4868, 0.5071, 0.8065], ["O", 0.1792, 0.6626, 0.5229], ["O", 0.1341, 0.2177, 0.3026], ["O", 0.9292, 0.5386, 0.6776], ["Ta", 0.3712, 0.5462, 0.4383], ["O", 0.5877, 0.8722, 0.2842], ["O", 0.1986, 0.3173, 0.7155], ["Ta", 0.193, 0.042, 0.8543], ["O", 0.4076, 0.5361, 0.2647], ["Ta", 0.9298, 0.371, 0.8329], ["Ta", 0.6511, 0.3969, 0.6089], ["O", 0.7338, 0.5855, 0.6201], ["O", 0.9223, 0.088, 0.6362], ["O", 0.2524, 0.9419, 0.7954], ["O", 0.8449, 0.1449, 0.3017], ["O", 0.3729, 0.0834, 0.6689], ["O", 0.1363, 0.3693, 0.5895], ["Ta", 0.7964, 0.0103, 0.5705], ["Ta", 0.3435, 0.8294, 0.8113], ["O", 0.6551, 0.623, 0.2841], ["O", 0.1539, 0.1684, 0.8804], ["Ta", 0.9678, 0.8817, 0.4678], ["O", 0.2267, 0.4638, 0.4978], ["O", 0.6491, 0.0445, 0.5791], ["Ta", 0.6507, 0.0339, 0.3211], ["La", 0.5183, 0.9308, 0.4868], ["O", 0.6572, 0.3556, 0.6881], ["O", 0.1782, 0.7887, 0.3415], ["O", 0.6967, 0.8579, 0.6285], ["O", 0.6358, 0.1799, 0.4733], ["La", 0.3595, 0.6824, 0.3056], ["O", 0.1873, 0.176, 0.6207], ["O", 0.0067, 0.5251, 0.8802], ["O", 0.3133, 0.3498, 0.413], ["O", 0.0292, 0.6778, 0.7728], ["O", 0.4969, 0.9404, 0.8658], ["O", 0.2446, 0.1439, 0.782], ["O", 0.4752, 0.9985, 0.7625], ["O", 0.7734, 0.2418, 0.8655], ["O", 0.0659, 0.2608, 0.3992], ["O", 0.4704, 0.3009, 0.5976], ["O", 0.2902, 0.7577, 0.733], ["O", 0.9163, 0.4154, 0.4825], ["O", 0.9959, 0.2551, 0.8242], ["O", 0.6559, 0.421, 0.3857], ["O", 0.8783, 0.0234, 0.889], ["O", 0.1119, 0.4922, 0.7731], ["Ta", 0.0084, 0.6873, 0.85], ["O", 0.5926, 0.8323, 0.7345], ["O", 0.1365, 0.7644, 0.6508], ["O", 0.9093, 0.8494, 0.3846], ["O", 0.6893, 0.3988, 0.5287], ["O", 0.8081, 0.4781, 0.263], ["O", 0.041, 0.8692, 0.8696], ["O", 0.353, 0.0905, 0.895], ["O", 0.4304, 0.6833, 0.4995], ["O", 0.4489, 0.986, 0.3127], ["Ta", 0.7804, 0.2817, 0.5208], ["O", 0.1243, 0.4524, 0.29], ["O", 0.6594, 0.8041, 0.8501], ["Ta", 0.2751, 0.5724, 0.5716], ["Ta", 0.1992, 0.8086, 0.5694], ["Ta", 0.0866, 0.2563, 0.6534], ["O", 0.9383, 0.7636, 0.2626], ["Ta", 0.0099, 0.7985, 0.3317], ["La", 0.6194, 0.6682, 0.547], ["Ta", 0.778, 0.8557, 0.703], ["O", 0.8225, 0.5977, 0.8536], ["O", 0.6923, 0.8837, 0.5131], ["Ta", 0.1936, 0.1823, 0.371], ["La", 0.6891, 0.6441, 0.3889], ["O", 0.3634, 0.1696, 0.374], ["Ta", 0.8003, 0.3005, 0.6917], ["O", 0.5115, 0.2534, 0.7829], ["O", 0.2132, 0.7624, 0.8669], ["O", 0.6388, 0.9875, 0.3955], ["O", 0.5264, 0.5203, 0.4678], ["O", 0.6643, 0.2212, 0.3165], ["Ta", 0.7731, 0.3985, 0.3361], ["Ta", 0.2929, 0.1099, 0.5889], ["O", 0.8291, 0.3776, 0.7679], ["La", 0.1081, 0.2314, 0.5022], ["Ta", 0.3176, 0.9808, 0.359], ["La", 0.7315, 0.0419, 0.8168], ["La", 0.6755, 0.476, 0.7814], ["La", 0.0705, 0.6035, 0.4316], ["O", 0.4183, 0.564, 0.5995], ["O", 0.2938, 0.1784, 0.516], ["Ta", 0.382, 0.1008, 0.7497], ["O", 0.3502, 0.7735, 0.5954], ["O", 0.9796, 0.6856, 0.5636], ["O", 0.1915, 0.5623, 0.6497], ["O", 0.9088, 0.6189, 0.3647], ["O", 0.153, 0.9955, 0.3329], ["Ta", 0.9427, 0.6911, 0.6381], ["O", 0.9717, 0.3252, 0.684], ["O", 0.3611, 0.9842, 0.5562], ["O", 0.3581, 0.9483, 0.4298], ["O", 0.8029, 0.7242, 0.4799], ["O", 0.1348, 0.9385, 0.5841], ["O", 0.8643, 0.9912, 0.753], ["O", 0.8803, 0.1847, 0.5295], ["H", 0.5586, 0.5843, 0.2702], ["H", 0.8543, 0.5756, 0.257], ["H", 0.7177, 0.6808, 0.2553], ["H", 0.3366, 0.4462, 0.2562], ["H", 0.9758, 0.0865, 0.8877], ["H", 0.4885, 0.8948, 0.9019], ["H", 0.4143, 0.0563, 0.8894], ["H", 0.865, 0.9337, 0.8928]]}, "structure_after_r2scan": {"lattice_angstrom": [[11.46, 0.0, 0.0], [-5.73, 9.924, 0.0], [0.0, 0.0, 23.348]], "sites_fractional": [["Mo", 0.204, 0.6974, 0.0764], ["Se", 0.8708, 0.3636, 0.0062], ["Se", 0.8718, 0.3645, 0.149], ["Mo", 0.371, 0.0314, 0.0776], ["Se", 0.0364, 0.6978, 0.0056], ["Se", 0.038, 0.6965, 0.1483], ["Mo", 0.2028, 0.197, 0.0771], ["Se", 0.8708, 0.8647, 0.0061], ["Se", 0.8696, 0.8638, 0.1488], ["Mo", 0.3711, 0.5309, 0.0766], ["Se", 0.0365, 0.1979, 0.0064], ["Se", 0.037, 0.1977, 0.1489], ["Mo", 0.5377, 0.8643, 0.0773], ["Se", 0.2038, 0.5302, 0.0054], ["Se", 0.2061, 0.5327, 0.1483], ["Mo", 0.5379, 0.364, 0.077], ["Se", 0.2019, 0.0294, 0.0073], ["Se", 0.2033, 0.0306, 0.1489], ["Mo", 0.7039, 0.6976, 0.0768], ["Se", 0.3704, 0.3631, 0.0055], ["Se", 0.3702, 0.3631, 0.1473], ["Mo", 0.8703, 0.031, 0.0775], ["Se", 0.5377, 0.698, 0.0054], ["Se", 0.537, 0.6971, 0.148], ["Mo", 0.7049, 0.1978, 0.0779], ["Se", 0.3712, 0.8652, 0.0062], ["Se", 0.3702, 0.8633, 0.1485], ["Mo", 0.8709, 0.5303, 0.0771], ["Se", 0.5394, 0.1977, 0.0068], ["Se", 0.5379, 0.1982, 0.149], ["Mo", 0.0361, 0.8632, 0.0778], ["Se", 0.7043, 0.5307, 0.0056], ["Se", 0.7042, 0.5311, 0.148], ["Mo", 0.0377, 0.3646, 0.0776], ["Se", 0.7043, 0.0314, 0.0062], ["Se", 0.7035, 0.0304, 0.149], ["La", 0.4772, 0.2672, 0.4506], ["O", 0.1095, 0.0447, 0.4433], ["O", 0.2376, 0.5512, 0.3888], ["O", 0.488, 0.6336, 0.3787], ["O", 0.9197, 0.3588, 0.3706], ["O", 0.7094, 0.712, 0.7378], ["La", 0.4823, 0.9304, 0.655], ["La", 0.254, 0.3664, 0.8105], ["O", 0.9081, 0.8354, 0.6657], ["O", 0.3849, 0.6838, 0.8031], ["Ta", 0.9984, 0.2659, 0.3241], ["O", 0.6889, 0.1222, 0.6994], ["O", 0.757, 0.3174, 0.607], ["Ta", 0.5613, 0.7065, 0.787], ["O", 0.9319, 0.9862, 0.5286], ["O", 0.1229, 0.8031, 0.4758], ["Ta", 0.1079, 0.6134, 0.7083], ["O", 0.5013, 0.5201, 0.8007], ["O", 0.1238, 0.618, 0.5392], ["O", 0.1179, 0.1904, 0.3033], ["O", 0.921, 0.5486, 0.6733], ["Ta", 0.3639, 0.5269, 0.436], ["O", 0.5608, 0.8526, 0.2794], ["O", 0.1763, 0.3077, 0.7197], ["Ta", 0.2095, 0.0583, 0.859], ["O", 0.4066, 0.4993, 0.2658], ["Ta", 0.9428, 0.3872, 0.8328], ["Ta", 0.6289, 0.3924, 0.6113], ["O", 0.7216, 0.5837, 0.6143], ["O", 0.896, 0.0646, 0.6401], ["O", 0.2611, 0.954, 0.799], ["O", 0.8292, 0.1225, 0.2972], ["O", 0.375, 0.0837, 0.6725], ["O", 0.1486, 0.355, 0.5942], ["Ta", 0.786, 0.0077, 0.5655], ["Ta", 0.3358, 0.8241, 0.8075], ["O", 0.655, 0.6116, 0.2925], ["O", 0.1858, 0.194, 0.885], ["Ta", 0.9857, 0.8673, 0.4871], ["O", 0.2037, 0.4552, 0.4959], ["O", 0.642, 0.0561, 0.5696], ["Ta", 0.6331, 0.0154, 0.3163], ["La", 0.5047, 0.9245, 0.482], ["O", 0.6581, 0.3672, 0.6897], ["O", 0.1965, 0.7886, 0.3448], ["O", 0.6757, 0.859, 0.622], ["O", 0.6293, 0.1662, 0.4672], ["La", 0.3464, 0.6411, 0.2992], ["O", 0.1597, 0.1344, 0.633], ["O", 0.9826, 0.536, 0.8785], ["O", 0.2925, 0.3268, 0.4183], ["O", 0.0106, 0.6892, 0.7688], ["O", 0.4807, 0.932, 0.8663], ["O", 0.263, 0.1601, 0.7857], ["O", 0.4766, 0.9962, 0.7631], ["O", 0.7876, 0.2451, 0.8619], ["O", 0.0411, 0.2154, 0.3994], ["O", 0.4466, 0.3068, 0.6162], ["O", 0.2746, 0.772, 0.7267], ["O", 0.8801, 0.4054, 0.4861], ["O", 0.0445, 0.3066, 0.8422], ["O", 0.6601, 0.417, 0.3915], ["O", 0.8784, 0.0433, 0.8812], ["O", 0.0959, 0.5035, 0.7677], ["Ta", 0.0011, 0.7053, 0.8468], ["O", 0.5947, 0.848, 0.7278], ["O", 0.1215, 0.7732, 0.6392], ["O", 0.9323, 0.826, 0.4007], ["O", 0.6341, 0.352, 0.5318], ["O", 0.809, 0.464, 0.2706], ["O", 0.0494, 0.8884, 0.8707], ["O", 0.3674, 0.0944, 0.8983], ["O", 0.4108, 0.6703, 0.4929], ["O", 0.4487, 0.9977, 0.3013], ["Ta", 0.753, 0.2612, 0.5238], ["O", 0.1026, 0.4177, 0.284], ["O", 0.6536, 0.8179, 0.8441], ["Ta", 0.2556, 0.5615, 0.571], ["Ta", 0.1843, 0.8065, 0.5579], ["Ta", 0.0742, 0.2383, 0.6565], ["O", 0.9313, 0.7372, 0.2758], ["Ta", 0.0173, 0.7748, 0.3421], ["La", 0.6, 0.6661, 0.5465], ["Ta", 0.7796, 0.8879, 0.696], ["O", 0.8175, 0.6284, 0.8524], ["O", 0.6768, 0.8826, 0.5089], ["Ta", 0.1738, 0.1554, 0.3731], ["La", 0.6959, 0.64, 0.3964], ["O", 0.3561, 0.1767, 0.3597], ["Ta", 0.7941, 0.3022, 0.6895], ["O", 0.5312, 0.2602, 0.785], ["O", 0.2011, 0.7507, 0.8605], ["O", 0.6151, 0.9606, 0.3897], ["O", 0.518, 0.5086, 0.4685], ["O", 0.6643, 0.2112, 0.3247], ["Ta", 0.7775, 0.3874, 0.344], ["Ta", 0.2916, 0.1146, 0.5934], ["O", 0.8296, 0.3729, 0.766], ["La", 0.1032, 0.2206, 0.5017], ["Ta", 0.3226, 0.9889, 0.3518], ["La", 0.706, 0.0446, 0.8121], ["La", 0.6896, 0.4926, 0.7785], ["La", 0.0689, 0.5636, 0.44], ["O", 0.4097, 0.5767, 0.6016], ["O", 0.3096, 0.2086, 0.5265], ["Ta", 0.394, 0.1102, 0.7532], ["O", 0.3413, 0.7746, 0.5781], ["O", 0.9585, 0.7185, 0.5552], ["O", 0.1786, 0.5653, 0.6474], ["O", 0.9203, 0.5939, 0.374], ["O", 0.1429, 0.9781, 0.3365], ["Ta", 0.9254, 0.6988, 0.6327], ["O", 0.9592, 0.3155, 0.6755], ["O", 0.3582, 0.9913, 0.5668], ["O", 0.3781, 0.9983, 0.4254], ["O", 0.8006, 0.7332, 0.4879], ["O", 0.1302, 0.9527, 0.5584], ["O", 0.8601, 0.0141, 0.7511], ["O", 0.8819, 0.191, 0.5338], ["H", 0.5602, 0.5612, 0.2765], ["H", 0.856, 0.5626, 0.2651], ["H", 0.7212, 0.6489, 0.2623], ["H", 0.3554, 0.4055, 0.2551], ["H", 0.969, 0.1214, 0.8818], ["H", 0.4726, 0.8848, 0.902], ["H", 0.4165, 0.0461, 0.8925], ["H", 0.8849, 0.9626, 0.8841]]}, "definitions": "The barrier for holes is the channel's valence edge less the insulator's, and that for electrons is the insulator's conduction edge less the channel's. By our own rule, the glass's valence edge passes over one filled level for every 20 anions, which in oxides usually puts it 0.2 to 0.7 eV under the highest, and with nitrogen can put it further. Its conduction edge passes over up to as many empty levels that are spread over fewer than ten atoms.", "run_times": ["r²SCAN and HSE06 on the channel in our DFT code, 2 runs (3 to 12 atoms): 10 to 58 s each on 16 vCPUs (AMD EPYC).", "melt, quench and vibrations of the glass with PET-MAD, 6 runs (96 atoms): 793 to 2,011 s each on 4 vCPUs (AMD EPYC, Intel Xeon).", "r²SCAN relaxation of the glass in our DFT code, 6 runs (96 atoms): 142 to 574 s each on 16 vCPUs (AMD EPYC, Intel Xeon).", "levels of the glass in our DFT code, once with HSE06 and twice with dielectric-dependent PBE0, 6 runs (96 atoms): 222 to 411 s each on 16 vCPUs (AMD EPYC, Intel Xeon).", "melt and quench of the film with PET-MAD, 16 runs (127 atoms): 1,519 to 6,025 s each on 4 vCPUs (AMD EPYC).", "relaxation of the sheet on the film with PET-MAD and D3, 16 runs (163 atoms): 392 to 1,162 s each on 4 vCPUs (AMD EPYC).", "r²SCAN+rVV10 relaxation of the stack in our DFT code, 16 runs (163 atoms): 99 to 319 s each on 16 vCPUs (AMD EPYC, Intel Xeon)."]}